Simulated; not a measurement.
{"formula": "KLi2SbI6", "space_group": "R-3", "property": "effective masses", "method": {"name": "r²SCAN+rVV10 without spin–orbit coupling or phonons, as the bare bands' conductivity masses, averaged over each edge's carriers at 300 K", "program": "The DFT code and BoltzTraP2 26.3.1"}, "notes": ["A carrier's mass is the harmonic mean over directions.", "The distance to the next band is the least at one k-point, among the states within 0.1 eV of the edge.", "Spin–orbit coupling on its heavy atoms can change the masses markedly.", "Coordinates of k are in the reciprocal axes of the conventional cell.", "The remaining notes are on the crystal's structure and ground state.", "The gap of a halide in r²SCAN+rVV10 is typically 25 to 35% too narrow, by our tests.", "With spin–orbit coupling a gap in r²SCAN+rVV10 is usually too narrow, so it needn't be nearer the real one than the gap without."], "caution": "Some of these results are doubtful; see the notes after them.", "structure": {"cell": {"a": 7.444, "c": 24.373}, "sites": [["K", "3a", 0, 0, 0], ["Li", "6c", 0, 0, 0.1676], ["Sb", "3b", 0, 0, 0.5], ["I", "18f", -0.003, 0.3241, 0.7632]], "relaxed_in": "r²SCAN+rVV10", "starting_structure": "a calculated one from the Alexandria database"}, "values": {"electron_mass_mₑ": 4.1, "electron_masses_by_direction_mₑ": {"in the ab plane": 4.0, "along c": 4.3}, "electron_density_of_states_mass_mₑ": 10, "effective_density_of_conduction_states_at_300_K_per_cm3": 8.5e+20, "conduction_bottom_at": "zone-boundary point k = (0.5, 0, 0.5)", "distance_to_the_next_conduction_band_eV": 0.01, "hole_mass_mₑ": 2.3, "hole_masses_by_direction_mₑ": {"in the ab plane": 1.6, "along c": 38}, "hole_density_of_states_mass_mₑ": 9.5, "effective_density_of_valence_states_at_300_K_per_cm3": 7.3e+20, "valence_top_at": "near k = (0.11, 0.15, 0.21)", "distance_to_the_next_valence_band_eV": 0.33}, "ground_state": {"method": "r²SCAN+rVV10", "program": "dft", "energy_above_hull_meV_per_atom": 26, "magnetic_order": "none"}, "notes_on_the_results": {"notes": ["HSE06 puts the conduction bottom at zone-boundary point k = (0, 0, 1.5), so the electrons' masses may differ from these."], "on_the_method": {"known_error": "We have no test on bands as narrow as its electrons', whose masses depend strongly on the functional, and whose real carriers often hop as small polarons, while in our tests the holes' masses of nine semiconductors were 13% off HSE06's."}}, "run_times": {"this_property": ["r²SCAN+rVV10 single point with band energies, 5 runs (10 atoms, 25 k-points): from 6 s (bands at 35 k-points) to 25 s (bands at 320 k-points) on 16 vCPUs, summing to 79 s.", "r²SCAN+rVV10 single point with band energies (10 atoms, 25 k-points, bands at 1 k-point): 9 s on 4 vCPUs (Intel Xeon).", "BoltzTraP2, band interpolation and Boltzmann transport (10 atoms, 6 bands, 528 irreducible k-points): 5 s on 4 vCPUs (Intel Xeon).", "Together these used 22 vCPU-minutes."]}}